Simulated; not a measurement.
{"formula": "RbHgF3", "space_group": "Pm-3m", "property": "spin–orbit splittings at the band edges", "method": {"name": "r²SCAN with spin–orbit coupling", "program": "dft", "known_error": "In our tests on 11 semiconductors with no atom heavier than tellurium, r²SCAN's split-off energies were typically 5% under the measured ones (in Carrier and Wei, arXiv:cond-mat/0403409), while its gaps are usually too narrow, and its spin splittings have had only one test against measurement (Sakano et al., arXiv:1205.3005)."}, "notes": ["The bands, and so the gap, were made self-consistent with spin–orbit coupling, with no atom moved.", "The crystal has an inversion, which with time reversal keeps every level twofold, so no band's spins are split.", "Coordinates of k are in the reciprocal axes of the conventional cell.", "The remaining notes are on the crystal's structure and ground state.", "A real form can lie above another if it is made at high pressure or temperature. DFT can also misrank two forms, as r²SCAN puts rutile above anatase, and hcp Co above bcc.", "The gap of a halide in r²SCAN is typically 25 to 35% too narrow, by our tests.", "With spin–orbit coupling a gap in r²SCAN is usually too narrow, so it needn't be nearer the real one than the gap without."], "caution": "The crystal's structure or ground state is in some doubt; see the notes after the results.", "values": {"r²SCAN_gap_without_the_coupling_eV": 1.13, "r²SCAN_gap_with_the_coupling_eV": 1.01, "valence_top_at": "near k = (0.5, 0.5, 0.42)", "conduction_bottom_at": "Γ", "valence_spin_splitting_meV": 0, "valence_spin_splitting_coefficient_α_eV_Å": 0, "conduction_spin_splitting_meV": 0, "conduction_spin_splitting_coefficient_α_eV_Å": 0}, "structure": {"cell": {"a": 4.539}, "sites": [["Rb", "1a", 0, 0, 0], ["Hg", "1b", 0.5, 0.5, 0.5], ["F", "3c", 0, 0.5, 0.5]], "relaxed_in": "r²SCAN", "starting_structure": "a measured one from the Crystallography Open Database"}, "ground_state": {"method": "r²SCAN", "program": "dft", "energy_above_hull_meV_per_atom": 11, "magnetic_order": "none"}, "notes_on_the_results": {"notes": ["Without the coupling, neither edge is a threefold level that lies clear of the other bands, so no split-off energy is given.", "The remaining notes are on the crystal's structure and ground state.", "The crystal lies 11 meV per atom above another structure of this formula, one built by analogy with a form of KCdF₃, in space group Pnma."]}, "run_times": {"this_property": ["r²SCAN+SOC single point with band energies (5 atoms, 5×5×5 k-mesh, with a search for the band edges over many further k-points): 5 s on 16 vCPUs (AMD EPYC)."]}}